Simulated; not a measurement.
{"formula": "BaEu2ZnO5", "space_group": "Pnma", "property": "relaxed structure and ground state", "method": {"name": "r²SCAN+rVV10", "program": "dft", "in_general": "The crystal is relaxed with density functional theory in a plane-wave PAW code, using r²SCAN+rVV10, with spin. That is r²SCAN, a meta-GGA functional, with the nonlocal rVV10 term for dispersion forces. DFT starts from a learned potential's guess (PET-MAD or PET-OMat) where that lies near the starting structure, and from the starting structure too where the guess goes far. A few collinear magnetic orders are tried wherever a moment survives, and the relaxation keeps the starting symmetry unless such an order lowers it. All this is at 0 K, for perfectly ordered crystals, without zero-point energy, spin–orbit coupling or a Hubbard U.", "caveats": ["r²SCAN puts Eu's filled 4f levels too high, which narrows the gap of a compound of divalent Eu or closes it, and its volume can be 5% too small. It also binds trivalent Eu too weakly, by about 0.6 eV for each Eu atom beyond its usual error, in our test against measurement."]}, "notes": ["r²SCAN puts Eu's filled 4f levels too high, which narrows the gap of a compound of divalent Eu or closes it, and its volume can be 5% too small. It also binds trivalent Eu too weakly, by about 0.6 eV for each Eu atom beyond its usual error, in our test against measurement."], "caution": "Some of these results are doubtful; see the notes after them.", "structure": {"cell": {"a": 12.478, "b": 5.759, "c": 7.16}, "sites": [["Ba", "4c", 0.0994, 0.25, 0.0733], ["Eu", "4c", 0.2089, 0.25, 0.6178], ["Eu", "4c", 0.4262, 0.25, 0.8956], ["Zn", "4c", 0.3501, 0.25, 0.3056], ["O", "4c", 0.4015, 0.25, 0.5661], ["O", "8d", 0.065, 0.5053, 0.6703], ["O", "8d", 0.2252, 0.004, 0.354]], "relaxed_in": "r²SCAN+rVV10", "starting_structure": "a measured one from the Crystallography Open Database", "before_relaxation": {"space_group": "Pnma", "cell": {"a": 12.536, "b": 5.791, "c": 7.179}, "sites": [["Ba", "4c", 0.0991, 0.25, 0.0762], ["Eu", "4c", 0.2075, 0.25, 0.6182], ["Eu", "4c", 0.4253, 0.25, 0.8977], ["Zn", "4c", 0.3503, 0.25, 0.3092], ["O", "4c", 0.4022, 0.25, 0.5833], ["O", "8d", 0.0632, 0.5052, 0.6662], ["O", "8d", 0.2216, 0.0025, 0.353]]}}, "values": {"volume_Å3_per_atom": 14.29, "density_g_per_cm3": 7.57, "formation_energy_eV_per_atom": -2.835, "cohesive_energy_eV_per_atom": 5.38, "band_gap_eV": 0.25, "least_direct_gap_eV": 0.29, "magnetic_order": "ferromagnetic", "net_spin_moment_μB_per_formula_unit": 12.0, "largest_atomic_spin_moment_μB": 5.97}, "measured": ["Measured at an unlisted temperature: a = 12.536 Å, b = 5.791 Å and c = 7.179 Å (Kaduk et al., Journal of Research of the National Institute of Standards and Technology, 1999; COD 1521348). The relaxed volume is 1.3% smaller. In the measured cell, the relaxed fractional coordinates put every atom within 0.13 Å of its measured place."], "notes_on_the_results": {"notes": ["Relaxed BaEu₂ZnO₅: space group Pnma, 36 atoms in the primitive cell, 14.29 Å³ per atom, 7.57 g/cm³", "Neighbours: Ba has 11 O at 2.66 to 3.27 Å and 1 Zn at 3.23 Å. Eu1 and Eu2 have 7 O at 2.32 to 2.43 Å and 1 Zn at 2.85 to 3.09 Å. Zn has 5 O (1 at 1.97, 2 at 2.01 and 2 at 2.13 Å) and 2 Eu at 2.85 and 3.09 Å [ZnO₅ square pyramid]. O1 has 1 Zn at 1.97 Å, 2 Eu at 2.38 and 2.43 Å and 3 Ba (1 at 2.66 and 2 at 2.88 Å). O2 and O3 have 1 Zn at 2.01 to 2.13 Å, 3 Eu at 2.32 to 2.42 Å and 2 Ba at 2.92 to 3.27 Å. The shortest Eu–Eu distance is 3.36 Å, Ba–Eu 3.54 Å and Ba–Ba 3.94 Å.", "Formation energy: −2.835 eV per atom, from bcc Ba (space group Im-3m), distorted bcc Eu (space group Cmme, antiferromagnetic in r²SCAN+rVV10), hcp Zn (space group P6_3/mmc) and O₂ molecules.", "A moment of about 6 μB marks Eu as trivalent, or nearly so. The real trivalent ion has no moment in its ground state, since its orbital moment, which is left out here, cancels its spin. r²SCAN+rVV10 also puts its one empty majority-spin 4f level at or just above the Fermi level, which closes any real gap or makes it far too narrow.", "Magnetism: undecided, since the lowest states are too close to rank with confidence. One has opposed spins and no net moment, and the results here are for another, which is ferromagnetic, with a net moment of 12.00 μB per formula unit (μ₀M = 1.087 T). The pairs that O bridges at over 140° are Eu–O–Eu at 4.71 Å (164°). The moments within atomic spheres, whose radii are about 0.4 of each atom's shortest bond and so grow with it, are Eu1 5.96, Eu2 5.97, O1 −0.03, O2 −0.06, O3 −0.08 μB.", "This is the lowest state found from 52 collinear starts. On the structure relaxed from parallel spins, rougher runs with fewer k-points give the states these energies in meV per Eu, by the share of pairs that are opposed: parallel, 0; all of Eu1–Eu2 at 3.36 Å, half of Eu1–Eu1 at 4.71 Å and all of Eu1–Eu2 at 5.84 Å, +1.0; all of Eu1–Eu2 at 3.36 Å, half of Eu1–Eu1 at 4.71 Å and none of Eu1–Eu2 at 5.84 Å, +1.1; all of Eu1–Eu2 at 3.36 Å, all of Eu1–Eu1 at 4.71 Å and all of Eu1–Eu2 at 5.84 Å, +1.4. With the full k-points, and relaxed only where that promised a gain, the best other state lies 1.0 meV per Eu higher. The gap depends on the order: in r²SCAN+rVV10 and on the same k-points, the other state, with opposed spins and no net moment, has a gap that is 0.16 eV wider. The list leaves out further states, from +1.2 up.", "Band gap (r²SCAN+rVV10): 0.25 eV, indirect, from the zone-boundary point k = (0, 0.5, 0) to a point near k = (0, 0.19, 0). Both edges belong to the majority spin. The least direct gap within one spin is 0.29 eV, at a point near k = (0, 0.38, 0). Here k is in the reciprocal axes of the conventional cell."], "on_the_method": {"caveats": ["A moment of about 6 μB marks Eu as trivalent, or nearly so. The real trivalent ion has no moment in its ground state, since its orbital moment, which is left out here, cancels its spin. r²SCAN+rVV10 also puts its one empty majority-spin 4f level at or just above the Fermi level, which closes any real gap or makes it far too narrow."]}}, "run_times": {"this_calculation": ["The learned potential PET-OMat, first guess at the structure, which DFT may not use (36 atoms): 14 s on 4 vCPUs (AMD EPYC).", "r²SCAN+rVV10 single point, 60 runs (spin-polarised): from 12 s (36 atoms, 24 k-points, light settings) to 3.1 min (72 atoms, 48 k-points) on 16 vCPUs, summing to 28 min.", "r²SCAN+rVV10 relaxation (36 atoms, 40 k-points, spin-polarised, 6 steps): 47 s on 16 vCPUs (AMD EPYC).", "r²SCAN+rVV10 single point with band energies, 2 runs (36 atoms, 96 k-points, spin-polarised): 49 s (bands at 19 k-points) and 77 s (bands at 87 k-points) on 16 vCPUs (AMD EPYC).", "Together these used 8.1 vCPU-hours."]}}